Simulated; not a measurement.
{"formula": "CsK2Sn2Cl7", "space_group": "Imm2", "property": "refractive index and optical absorption", "method": {"name": "r²SCAN+rVV10 by independent particles, moved to HSE06's gap, without excitons, local fields, phonons or spin–orbit coupling", "program": "dft", "known_error": "In our tests on 54 crystals with direct gaps over 1.2 eV, it missed the refractive index measured below the gap by 3% on average, while Abbe numbers were about a quarter too high, and absorption near the edge was often only half the measured."}, "notes": ["The onsets share the error of HSE06's gap. In our tests on 31 oxides and halides of Zn, Cd, Ga, In, Ge, Sn or Sb, HSE06's gap was nearly always narrower than the measured one, by 0.55 eV on average.", "If this is a halide perovskite, its gap with the coupling is far too narrow: in our tests by 0.5 eV with germanium, and in static cubic cells by 1.1 to 2.1 with tin and 1.5 with lead.", "Coordinates of k are in the reciprocal axes of the conventional cell.", "The remaining notes are on the crystal's structure and ground state.", "The gap of a halide in r²SCAN+rVV10 is typically 25 to 35% too narrow, by our tests.", "With spin–orbit coupling a gap in r²SCAN+rVV10 is usually too narrow, so it needn't be nearer the real one than the gap without."], "caution": "Some of these results are doubtful; see the notes after them.", "values": {"refractive_index_at_long_wavelengths": 1.89, "electronic_permittivity": 3.58, "refractive_index_at_589_nm": 2.01, "refractive_index_at_589_nm_by_polarisation": {"along a": 2.16, "along b": 1.98, "along c": 1.87}, "birefringence_at_long_wavelengths": 0.17, "birefringence_at_589_nm": 0.283, "abbe_number": 7.7, "onset_of_direct_absorption_at_1_per_μm_eV": 2.84, "onset_above_band_gap_eV": 0.0, "onset_of_direct_absorption_at_10_per_μm_eV": 3.29, "direct_absorption_at_589_nm_per_μm": 0, "efficiency_of_an_ideal_solar_cell_0.5_μm_thick_by_direct_absorption_percent": 6.6}, "structure": {"cell": {"a": 5.756, "b": 22.451, "c": 6.068}, "sites": [["Cs", "2a", 0, 0, 0], ["K", "4d", 0, 0.2631, 0.5752], ["Sn", "4d", 0, 0.3821, 1.0099], ["Cl", "2b", 0, 0.5, 0.9323], ["Cl", "4d", 0, 0.1167, 0.5278], ["Cl", "4d", 0, 0.2559, 1.0813], ["Cl", "4d", 0, 0.3991, 0.4189]], "relaxed_in": "r²SCAN+rVV10", "starting_structure": "a calculated one from the Alexandria database"}, "ground_state": {"method": "r²SCAN+rVV10", "program": "dft", "energy_above_hull_meV_per_atom": 50, "magnetic_order": "none"}, "notes_on_the_results": {"notes": ["Every transition is moved up by 0.42 eV, which makes the least direct gap 2.84 eV, as in HSE06. That is also its band gap.", "The transition across r²SCAN+rVV10's least direct gap, at the zone-boundary point k = (0.5, 0.5, 0.5), is allowed: its Kane energy 2|p|²/m is 3.28 eV, as a mean over polarisations (9.7 along a, 0.13 along b and 0.00 along c).", "Some polarisation reaches 1 per μm at 2.84 eV, and at 3.66 eV all of them do, a spread of 0.83 eV. By axis, it is first reached at 2.84 eV along a, 3.66 eV along b and 3.16 eV along c.", "Up to 10 eV, the mean ε₂, smoothed by 0.1 eV, has peaks of 1.6 at 3.4 eV, 3.3 at 4.3 eV, 2.6 at 6.6 eV and 2.9 at 9.3 eV.", "Sunlight (AM1.5G) offers 2.8 mA/cm² above the band gap of 2.84 eV, of which a film 500 nm thick on a mirror, with no reflection at its front, absorbs 2.8. With only the radiative loss of a perfect absorber with that gap, a film's efficiency would be 6.6%.", "Spin–orbit coupling, which is left out, narrows the least direct gap by 0.11 eV, and may move the onsets by as much. The Abbe number would be lower, with the edge so near to blue light.", "The remaining notes are on the crystal's structure and ground state.", "The crystal's relaxation moved far from the starting structure."]}, "run_times": {"this_property": ["HSE06 single point with band energies (12 atoms, 25 k-points, bands at 3 k-points): 31 s on 16 vCPUs (Intel Xeon).", "r²SCAN+rVV10 single point with independent-particle optics (12 atoms, 48 k-points, 24-point k-mesh for the optics, 120 bands, k·p interpolation between the k-points): 89 s on 4 vCPUs (Intel Xeon).", "r²SCAN+rVV10 single point with independent-particle optics (12 atoms, 48 k-points, 1 k-point for the optics, 24 empty bands): 87 s on 4 vCPUs (Intel Xeon).", "Together these used 20 vCPU-minutes."]}}